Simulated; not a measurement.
{"formula": "KPbPS4", "space_group": "Pnma", "property": "spin–orbit splittings at the band edges", "method": {"name": "r²SCAN with spin–orbit coupling", "program": "dft", "known_error": "In our tests on 11 semiconductors with no atom heavier than tellurium, r²SCAN's split-off energies were typically 5% under the measured ones (in Carrier and Wei, arXiv:cond-mat/0403409), while its gaps are usually too narrow, and its spin splittings have had only one test against measurement (Sakano et al., arXiv:1205.3005)."}, "notes": ["The bands, and so the gap, were made self-consistent with spin–orbit coupling, with no atom moved.", "The crystal has an inversion, which with time reversal keeps every level twofold, so no band's spins are split.", "Coordinates of k are in the reciprocal axes of the conventional cell.", "The remaining notes are on the crystal's structure and ground state.", "The gap in r²SCAN+rVV10 is typically 20 to 30% too narrow, by our tests.", "With spin–orbit coupling a gap in r²SCAN+rVV10 is usually too narrow, so it needn't be nearer the real one than the gap without."], "structure": {"cell": {"a": 16.575, "b": 6.608, "c": 6.529}, "sites": [["K", "4c", 0.2113, 0.25, -0.0198], ["Pb", "4c", 0.4779, 0.25, 0.7836], ["P", "4c", 0.4024, 0.25, 0.28], ["S", "4c", 0.0235, 0.25, 0.1483], ["S", "4c", 0.3309, 0.25, 0.5333], ["S", "8d", 0.1221, 0.5026, 0.6031]], "relaxed_in": "r²SCAN+rVV10", "starting_structure": "a measured one from the Crystallography Open Database"}, "values": {"r²SCAN_gap_without_the_coupling_eV": 2.72, "r²SCAN_gap_with_the_coupling_eV": 2.54, "valence_top_at": "near k = (0, 0.29, 0.5)", "conduction_bottom_at": "zone-boundary point k = (0, 0, 0.5)", "valence_spin_splitting_meV": 0, "valence_spin_splitting_coefficient_α_eV_Å": 0, "conduction_spin_splitting_meV": 0, "conduction_spin_splitting_coefficient_α_eV_Å": 0}, "ground_state": {"method": "r²SCAN+rVV10", "program": "dft", "energy_above_hull_meV_per_atom": 0, "magnetic_order": "none"}, "notes_on_the_results": {"notes": ["Without the coupling, neither edge is a threefold level that lies clear of the other bands, so no split-off energy is given."]}, "run_times": {"this_property": ["r²SCAN single point (28 atoms, 18 k-points): 22 s on 4 vCPUs (AMD EPYC).", "r²SCAN single point (28 atoms, 60 k-points): 13 s on 16 vCPUs (AMD EPYC).", "r²SCAN single point with band energies, 3 runs (28 atoms, 18 k-points): from 11 s (bands at 25 k-points) to 21 s (bands at 36 k-points) on 16 vCPUs (AMD EPYC), summing to 43 s.", "r²SCAN+SOC single point with band energies (28 atoms, 18 k-points, with a search for the band edges over many further k-points): 24 s on 16 vCPUs (AMD EPYC).", "Together these used 23 vCPU-minutes."]}}